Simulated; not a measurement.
{"material": "amorphous SiO₂/largely crystalline HfO₂ with an oxide layer of 75% Sn and 25% Tc", "family": "dipole layers between amorphous silica and largely crystalline hafnia", "design": {"dopant": "Tc", "codopant": "Sn", "share": 75}, "added_cations_1e14_per_cm2": {"Sn": 5.44, "Tc": 1.81}, "method": "Learned potentials made this structure. NEP89 quenched the two films, and PET-MAD relaxed them, and then, with every mass set to 25 u, melted the middle of the stack at 5000 K, held it at 3200 K for 4.5 ps, cooled it to 1400 K in 9 ps and then to 100 K, and relaxed it. r²SCAN at 500 eV (PAW, Γ point, dipole correction) then relaxed it for up to 12 steps, towards 0.12 eV/Å. Atoms tagged 0 stayed where the potentials put them, and those tagged 2 moved as one body. The undoped stacks' and crystalline oxides' values were calculated beforehand in the DFT code, with the same PAW files. A threshold shift is the vacuum step of a blank, which is the same stack with a layer of HfO₂, less this stack's. In trials with Tc alone, no chain of bonds joined the silica to the hafnia in 8 of 11 cells. The shift of such a cell is that of two separate faces with the oxide between them, and not of a bonded gate stack.", "check_against_measurements": "This method missed its check: for six elements, differences between mean shifts were 0.32 V off, where 0.25 was allowed and predicting no change gives 0.44. That supports a large change's direction, and not its size. The other quantities are unchecked. No measured shift was compared for Sn. No measured shift was compared for Tc.", "limits": "There is no silicon channel, gate metal or fixed charge, and the layer was put at the interface by hand. The potentials have no explicit long-range electrostatics. PET-MAD's energies favour large dipoles more than r²SCAN's do, so it probably exaggerates differences between layers. The slab's free faces can set its gap. The melt's height is fixed by an assumed volume for each oxide, which the added thickness mostly repeats.", "note": "This is one small glass. Its step scatters from glass to glass by 0.6 to 1.2 V, depending on the layer, so only the mean of many is a prediction. A state's shares are as the DFT code divides it among the atoms, and another division would give other shares.", "zero_of_the_shifts": "The blank only adds HfO₂ to HfO₂, which should shift nothing, yet its vacuum step lies 0.26 ± 0.05 V from that of the stack with no layer, for an unknown cause. So the zero of these shifts is unsure by about that much, and those from the blank were mostly more negative than the measured ones.", "threshold_shift_of_all_cells_V": {"mean": 0.016, "standard_error": 0.079, "cells": 110, "mean_from_the_stack_with_no_layer": 0.303}, "r2SCAN": {"vacuum_step_hafnia_less_silica_eV": -0.935, "slab_gap_eV": 0.829, "highest_filled_state_shares": {"O": 0.94, "Si": 0.0, "Hf": 0.03, "Sn": 0.01, "Tc": 0.01}, "lowest_empty_state_shares": {"O": 0.5, "Si": 0.01, "Hf": 0.0, "Sn": 0.01, "Tc": 0.47}, "threshold_shift_V": -0.709, "largest_force_left_eV_per_angstrom": 0.111, "dopants": {"Sn": {"effective_coordination_number": 4.38, "oxygen_bond_angstrom": 1.985, "share_of_its_oxygens_on_Si": 0.46, "share_of_its_oxygens_on_Hf": 0.42}, "Tc": {"effective_coordination_number": 3.91, "oxygen_bond_angstrom": 1.718, "share_of_its_oxygens_on_Si": 0.12, "share_of_its_oxygens_on_Hf": 0.25}}, "Si_O_Si_bridges": 41, "oxygens_on_one_Si": 14, "O_O_bonds": 0}, "structure_from_the_learned_potentials": {"cell_angstrom": [10.5, 10.5, 30.0], "elements": "O O O O O O Si Si Si O O O Si O Si Si Si Si O O O O O Si O O O Si O O Si O O O Si O O O Si O O Si O O O O O Si Si O Si O O O O O Si O O Si O Si O Si Si Si O O Si O O O O Hf Hf O Hf Hf O O Hf O O O Hf O O O O O O O Hf O Hf O O O O O Hf Hf O O O Hf Hf Hf O Hf O Hf O O O Hf O Hf O O O O O Hf O O O O O Hf O O Hf O Hf O O O Hf O O Hf Hf O O Sn O Sn O O O O O Sn O Sn O Tc O O O O O O Tc O Sn O O Sn O", "tags": "110011000000110100011000011101011011011011000001000010111000010101010111122221121222212121222121212221222112111121121212212111122212111111112212111111111111111111111111111", "positions_angstrom": [[9.54, 0.504, 17.163], [3.685, 5.524, 10.702], [2.245, 6.961, 5.956], [9.739, 0.756, 5.17], [1.589, 0.945, 11.018], [5.436, 10.251, 10.645], [4.377, 3.445, 6.738], [8.325, 4.834, 6.518], [2.793, 5.748, 6.885], [3.972, 4.904, 6.106], [1.731, 2.239, 8.808], [9.006, 8.667, 5.498], [7.115, 8.867, 13.222], [5.818, 8.418, 12.384], [6.05, 4.673, 8.746], [8.434, 1.133, 12.639], [5.438, 9.182, 6.574], [8.047, 7.608, 6.295], [8.058, 1.578, 6.941], [3.547, 2.587, 10.694], [4.188, 8.008, 10.226], [2.16, 9.079, 7.707], [0.265, 2.458, 6.746], [9.608, 6.411, 8.529], [4.755, 3.789, 8.298], [6.545, 3.847, 10.148], [3.336, 9.282, 12.215], [0.399, 10.381, 11.17], [3.973, 8.956, 5.899], [6.272, 4.702, 12.661], [6.451, 1.424, 6.818], [7.917, 2.55, 12.078], [8.718, 2.144, 19.866], [10.213, 9.863, 7.377], [5.462, 7.858, 15.629], [1.521, 1.205, 15.165], [1.187, 9.284, 5.3], [5.714, 6.174, 9.189], [4.63, 2.272, 13.767], [9.506, 5.06, 7.631], [9.522, 6.098, 10.118], [1.997, 8.527, 12.786], [5.422, 9.258, 8.217], [1.712, 4.614, 7.357], [3.032, 2.526, 6.624], [6.487, 8.022, 6.168], [5.645, 2.652, 6.106], [4.185, 6.548, 9.585], [9.346, 2.083, 6.08], [3.34, 6.514, 8.197], [2.411, 8.58, 6.171], [6.914, 4.845, 7.365], [3.677, 3.656, 13.549], [8.411, 7.38, 7.904], [0.388, 9.496, 9.815], [9.51, 0.614, 11.565], [2.622, 1.544, 9.928], [0.404, 7.352, 8.3], [8.251, 6.157, 5.581], [1.647, 2.975, 7.379], [6.047, 0.08, 6.015], [4.695, 8.994, 11.386], [5.942, 1.275, 8.351], [6.529, 3.386, 11.748], [10.173, 9.781, 5.756], [5.101, 0.091, 9.094], [8.738, 3.546, 5.597], [3.531, 0.468, 9.142], [0.667, 8.96, 8.321], [5.654, 2.872, 14.948], [0.698, 9.425, 12.416], [5.083, 4.752, 16.613], [0.59, 1.26, 20.023], [2.106, 4.506, 23.298], [9.104, 4.5, 23.304], [0.355, 0.365, 23.006], [0.36, 7.09, 24.399], [5.352, 5.933, 18.452], [2.041, 6.832, 21.055], [7.358, 5.615, 23.019], [8.74, 6.824, 14.552], [7.358, 0.366, 23.013], [5.609, 5.946, 24.83], [0.339, 3.086, 22.815], [3.856, 1.837, 24.399], [9.055, 4.29, 21.204], [2.105, 0.697, 24.816], [9.849, 5.69, 13.439], [5.603, 3.134, 24.783], [9.902, 7.687, 15.87], [2.115, 8.39, 24.762], [3.874, 8.339, 22.811], [0.351, 1.838, 24.398], [3.813, 4.337, 19.076], [3.864, 7.092, 24.398], [9.248, 9.67, 21.179], [9.11, 8.387, 24.776], [5.287, 1.316, 17.783], [2.11, 5.95, 24.822], [2.098, 3.136, 24.765], [5.61, 9.751, 23.294], [7.614, 8.26, 20.443], [9.106, 0.692, 24.824], [3.859, 0.366, 23.004], [5.614, 8.388, 24.774], [7.296, 3.465, 20.58], [5.374, 0.366, 19.586], [5.609, 4.501, 23.307], [2.094, 8.574, 14.388], [4.035, 3.178, 20.719], [8.829, 8.6, 18.661], [2.148, 0.144, 19.146], [5.601, 0.691, 24.822], [6.6, 4.137, 18.739], [0.485, 9.468, 19.199], [7.354, 1.838, 24.406], [5.852, 2.005, 20.635], [9.105, 9.751, 23.297], [0.668, 4.158, 19.017], [9.113, 5.944, 24.828], [3.864, 3.087, 22.818], [7.497, 5.495, 15.201], [3.862, 5.614, 23.014], [3.777, 8.187, 20.653], [3.875, 9.524, 19.088], [7.26, 10.246, 19.494], [2.112, 4.065, 21.142], [9.097, 3.135, 24.782], [7.352, 3.084, 22.821], [2.108, 9.755, 23.291], [6.216, 6.979, 19.916], [0.356, 5.612, 23.013], [2.101, 5.486, 19.509], [2.186, 9.449, 21.063], [0.335, 7.977, 20.725], [4.578, 9.175, 15.847], [7.817, 2.697, 16.612], [1.056, 4.216, 11.519], [9.252, 0.203, 19.469], [5.584, 4.446, 21.24], [0.354, 8.337, 22.813], [7.362, 7.091, 24.405], [0.115, 3.13, 20.557], [7.364, 8.336, 22.816], [10.288, 2.996, 16.319], [2.963, 4.094, 11.745], [5.485, 9.371, 21.143], [2.896, 10.033, 15.404], [3.664, 6.846, 19.076], [4.79, 6.723, 14.655], [0.799, 6.944, 18.803], [5.871, 7.259, 17.069], [1.735, 7.063, 12.136], [0.07, 8.311, 17.552], [6.864, 8.342, 14.794], [5.706, 4.972, 14.59], [9.107, 1.42, 14.197], [1.415, 2.515, 16.324], [7.239, 0.272, 15.812], [2.037, 1.792, 17.779], [1.784, 9.656, 17.101], [8.434, 8.014, 12.924], [7.361, 10.475, 13.023], [3.936, 0.929, 14.269], [8.554, 1.276, 15.934], [9.126, 7.072, 20.911], [0.152, 5.934, 11.72], [2.393, 3.814, 15.93], [3.463, 1.382, 20.088], [5.821, 3.034, 17.158], [5.472, 2.249, 12.364]]}, "structure_after_r2SCAN": {"cell_angstrom": [10.5, 10.5, 30.0], "elements": "O O O O O O Si Si Si O O O Si O Si Si Si Si O O O O O Si O O O Si O O Si O O O Si O O O Si O O Si O O O O O Si Si O Si O O O O O Si O O Si O Si O Si Si Si O O Si O O O O Hf Hf O Hf Hf O O Hf O O O Hf O O O O O O O Hf O Hf O O O O O Hf Hf O O O Hf Hf Hf O Hf O Hf O O O Hf O Hf O O O O O Hf O O O O O Hf O O Hf O Hf O O O Hf O O Hf Hf O O Sn O Sn O O O O O Sn O Sn O Tc O O O O O O Tc O Sn O O Sn O", "tags": "110011000000110100011000011101011011011011000001000010111000010101010111122221121222212121222121212221222112111121121212212111122212111111112212111111111111111111111111111", "positions_angstrom": [[9.757, 0.729, 16.882], [3.712, 5.578, 10.708], [2.245, 6.961, 5.956], [9.739, 0.756, 5.17], [1.73, 0.937, 11.016], [5.412, 10.325, 10.619], [4.377, 3.445, 6.738], [8.325, 4.834, 6.518], [2.793, 5.748, 6.885], [3.972, 4.904, 6.106], [1.731, 2.239, 8.808], [9.006, 8.667, 5.498], [7.284, 8.992, 12.994], [5.968, 8.482, 12.228], [6.05, 4.673, 8.746], [8.574, 1.27, 12.47], [5.438, 9.182, 6.574], [8.047, 7.608, 6.295], [8.058, 1.578, 6.941], [3.627, 2.609, 10.619], [4.199, 8.044, 10.203], [2.16, 9.079, 7.707], [0.265, 2.458, 6.746], [9.608, 6.411, 8.529], [4.755, 3.789, 8.298], [6.665, 3.871, 10.049], [3.425, 9.313, 12.227], [0.503, 10.417, 11.139], [3.973, 8.956, 5.899], [6.419, 4.858, 12.492], [6.451, 1.424, 6.818], [8.087, 2.708, 11.956], [8.95, 2.496, 19.516], [10.213, 9.863, 7.377], [5.653, 8.088, 15.408], [1.788, 1.587, 14.84], [1.187, 9.284, 5.3], [5.718, 6.177, 9.183], [4.822, 2.438, 13.628], [9.506, 5.06, 7.631], [9.537, 6.106, 10.117], [2.06, 8.593, 12.785], [5.422, 9.258, 8.217], [1.712, 4.614, 7.357], [3.032, 2.526, 6.624], [6.487, 8.022, 6.168], [5.645, 2.652, 6.106], [4.201, 6.58, 9.568], [9.346, 2.083, 6.08], [3.34, 6.514, 8.197], [2.411, 8.58, 6.171], [6.914, 4.845, 7.365], [3.812, 3.761, 13.416], [8.411, 7.38, 7.904], [0.451, 9.492, 9.82], [9.64, 0.731, 11.411], [2.684, 1.558, 9.881], [0.404, 7.352, 8.3], [8.251, 6.157, 5.581], [1.647, 2.975, 7.379], [6.047, 0.08, 6.015], [4.744, 9.029, 11.345], [5.942, 1.275, 8.351], [6.684, 3.507, 11.644], [10.173, 9.781, 5.756], [5.094, 0.1, 9.064], [8.738, 3.546, 5.597], [3.53, 0.476, 9.05], [0.667, 8.96, 8.321], [5.842, 3.083, 14.768], [0.767, 9.51, 12.427], [5.157, 5.022, 16.339], [0.805, 1.602, 19.673], [2.337, 4.881, 22.941], [9.334, 4.874, 22.947], [0.585, 0.739, 22.649], [0.59, 7.464, 24.042], [5.555, 6.231, 18.221], [2.278, 7.169, 20.7], [7.588, 5.99, 22.662], [8.862, 7.027, 14.409], [7.588, 0.74, 22.656], [5.839, 6.32, 24.473], [0.569, 3.461, 22.458], [4.086, 2.211, 24.042], [9.293, 4.654, 20.84], [2.335, 1.071, 24.459], [9.941, 5.768, 13.399], [5.834, 3.509, 24.426], [10.079, 7.985, 15.596], [2.345, 8.764, 24.405], [4.104, 8.713, 22.453], [0.581, 2.212, 24.041], [4.041, 4.65, 18.736], [4.095, 7.466, 24.041], [9.45, 10.01, 20.84], [9.341, 8.761, 24.419], [5.456, 1.595, 17.442], [2.341, 6.324, 24.465], [2.328, 3.511, 24.408], [5.84, 10.126, 22.937], [7.791, 8.65, 20.14], [9.337, 1.066, 24.467], [4.09, 0.74, 22.647], [5.845, 8.762, 24.417], [7.541, 3.797, 20.264], [5.581, 0.702, 19.28], [5.84, 4.875, 22.95], [2.208, 8.703, 14.381], [4.26, 3.515, 20.391], [8.989, 8.994, 18.284], [2.363, 0.47, 18.862], [5.832, 1.066, 24.464], [6.838, 4.466, 18.403], [0.685, 9.778, 18.901], [7.584, 2.212, 24.049], [6.07, 2.365, 20.28], [9.336, 10.125, 22.94], [0.903, 4.463, 18.635], [9.343, 6.319, 24.471], [4.094, 3.462, 22.46], [7.618, 5.688, 15.038], [4.092, 5.988, 22.657], [4.037, 8.498, 20.294], [4.098, 9.844, 18.76], [7.474, 10.62, 19.177], [2.328, 4.424, 20.777], [9.328, 3.509, 24.424], [7.582, 3.459, 22.464], [2.338, 10.13, 22.933], [6.288, 7.418, 19.673], [0.586, 5.987, 22.656], [2.312, 5.818, 19.142], [2.418, 9.792, 20.716], [0.564, 8.302, 20.415], [4.783, 9.4, 15.648], [7.971, 2.911, 16.415], [1.084, 4.267, 11.476], [9.468, 0.546, 19.148], [5.812, 4.817, 20.861], [0.584, 8.712, 22.456], [7.592, 7.466, 24.048], [0.342, 3.479, 20.202], [7.594, 8.71, 22.458], [10.386, 3.151, 16.031], [2.986, 4.098, 11.657], [5.711, 9.756, 20.815], [3.102, 10.248, 15.194], [3.849, 7.171, 18.69], [4.951, 6.985, 14.422], [0.984, 7.259, 18.466], [6.127, 7.488, 16.818], [1.779, 7.143, 12.122], [0.232, 8.638, 17.265], [7.065, 8.547, 14.587], [5.833, 5.218, 14.38], [9.277, 1.578, 13.997], [1.568, 2.848, 16.023], [7.43, 0.485, 15.606], [2.286, 2.161, 17.446], [1.967, 10.027, 16.85], [8.589, 8.116, 12.695], [7.504, 10.603, 12.811], [4.174, 1.066, 14.09], [8.717, 1.517, 15.73], [9.315, 7.444, 20.511], [0.214, 6.007, 11.679], [2.37, 4.263, 15.625], [3.686, 1.721, 19.762], [5.959, 3.348, 16.919], [5.644, 2.372, 12.228]]}, "run_times": ["melt and quench of 2 cells with the learned potential PET-MAD, 64 runs (171 atoms): 4,347 to 7,940 s each on 4 vCPUs (AMD EPYC).", "r²SCAN relaxation, 126 runs (171 atoms): 133 to 1,594 s each on 16 vCPUs (AMD EPYC, Intel Xeon).", "HSE06 single point, 4 runs (171 atoms): 742 to 1,314 s each on 16 vCPUs (AMD EPYC)."]}